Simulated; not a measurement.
{"formula": "TiNiSb", "space_group": "F-43m", "property": "the band gap in LAK, TASK, mTASK or HLE17, semilocal stand-ins for a hybrid", "method": {"name": "a meta-GGA made for gaps, starting from the crystal as relaxed in r²SCAN", "program": "VASP 6.6.1", "settings": {"functional": "TASK"}, "run_in": "TASK", "in_general": "Each meta-GGA is self-consistent on the ground state's structure and magnetic order, without spin–orbit coupling. Against measured gaps, our mean signed errors for s–p semiconductors and for insulators over 4.5 eV were: TASK +0.1 and −0.5 eV, mTASK +0.4 and +0.5, LAK −0.2 and −2.4, HLE17 −0.3 and −1.7, and r²SCAN −0.6 and −2.5. All were low for oxides with empty d shells, and TASK averaged −0.7 in oxides and fluorides. VASP gives the levels, and our own scripts find the band edges. Any check in GPAW calls Libxc through a wrapper of our own for LAK and HLE17, and makes some of its PAW files afresh."}, "structure": {"cell": {"a": 5.917}, "sites": [["Ti", "4a", 0, 0, 0], ["Ni", "4c", 0.25, 0.25, 0.25], ["Sb", "4b", 0.5, 0.5, 0.5]], "relaxed_in": "r²SCAN", "starting_structure": "a measured one from the Crystallography Open Database"}, "values": {"band_gap_in_TASK_in_eV": 0, "excess_of_the_least_direct_gap_over_the_band_gap_in_TASK_in_eV": null}, "notes_on_the_results": {"notes": ["Band gap in TASK, by VASP, on the structure and in the magnetic order that r²SCAN gave: none, as the valence and conduction bands overlap, by at least 0.54 eV. It keeps the ground state's symmetry and order of moments, so a gapped state with the orbitals or the charges ordered otherwise would be missed.", "Band gap in r²SCAN itself, by our DFT code in the ground state: none, as the valence and conduction bands overlap, by at least 0.55 eV.", "Moments within atomic spheres in TASK: Ti 0.69 μB (r²SCAN has 0.46)."]}, "run_times": {"this_calculation": ["VASP, TASK ground state and band-edge search, including its r²SCAN start (6 atoms, 256 k-points, spin-polarised): 9.4 min on 16 vCPUs (Intel Xeon)."]}}